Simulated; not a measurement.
{"formula": "K2Te2O5", "space_group": "P2_1/c", "property": "Bader charges", "method": {"name": "r²SCAN, with Bader's analysis of the density", "program": "our DFT code", "known_error": "In our tests on over 100 crystals, our DFT code's and VASP's mean charges of an element differed by 0.01 e in the median, and by about 0.3 e at most, in perchlorates, where our DFT code's match a calculation with all the electrons."}, "notes": ["Sites are numbered by element in the order of the structure's list, and are given only where an element's atoms differ by 0.05 e or more.", "A Bader charge is not an oxidation state: in a salt it's usually smaller, and in an alloy it also counts how the atoms share the space.", "Our own script averages the atoms' charges, and gives any maximum of the density on a bond between two like atoms of a non-metal or metalloid to those atoms.", "The values leave out spin–orbit coupling.", "The remaining notes are on the crystal's structure and ground state.", "The gap in r²SCAN is typically 20 to 30% too narrow, by our tests."], "values": {"mean_charges_e": {"K": 0.86, "Te": 2.28, "O": -1.26}, "charges_of_unlike_sites_e": {"Te1": 2.24, "Te2": 2.32}, "mean_basin_volumes_Å3": {"K": 19.3, "Te": 19.8, "O": 16.7}}, "structure": {"cell": {"a": 7.749, "b": 15.253, "c": 5.489, "beta": 94.09}, "sites": [["K", "4e", 0.1188, 0.1814, 0.2363], ["K", "4e", 0.3726, 0.0675, 0.7667], ["Te", "4e", 0.1204, 0.5627, 0.7515], ["Te", "4e", 0.4165, 0.6835, 0.1956], ["O", "4e", 0.0519, 0.146, 0.7264], ["O", "4e", 0.1439, 0.5614, 0.4169], ["O", "4e", 0.3173, 0.6358, 0.8382], ["O", "4e", 0.4335, 0.0904, 0.267], ["O", "4e", 0.4445, 0.2448, 1.0019]], "relaxed_in": "r²SCAN", "starting_structure": "a calculated one from the Materials Project"}, "ground_state": {"method": "r²SCAN", "program": "our DFT code", "energy_above_hull_meV_per_atom": 0, "magnetic_order": "none"}, "run_times": {"this_property": ["Our DFT code, r²SCAN single point with Bader charges (36 atoms, 64 k-points): 41 s on 16 vCPUs (AMD EPYC)."]}}